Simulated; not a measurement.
{"formula": "MgRhGa", "space_group": "P-62m", "property": "plasma frequency and Fermi velocity", "method": {"name": "r²SCAN", "program": "The DFT code and BoltzTraP2 26.3.1", "known_error": "In our tests on 28 metals, its plasma frequencies missed the measured ones by 13% in the median and were mostly too high, most of all in the magnets Fe and FeSn, at 1.7 and 2.6 times the measured."}, "notes": ["BoltzTraP2 interpolated the bands from 324 irreducible k-points. The sums over the Fermi surface are at 300 K, without spin–orbit coupling. The plasma frequency is Drude's, unscreened. All electrons are taken to have one mean free path λ, which isn't calculated. Correlations that make electrons heavier are left out."], "values": {"plasma_frequency_eV": 5.19, "rms_fermi_velocity_1e5_m_per_s": 6.89, "resistivity_times_mean_free_path_1e-16_ohm_m2": 13.3, "lowest_plasma_frequency_eV": 5.09, "highest_plasma_frequency_eV": 5.25, "resistivity_times_mean_free_path_along_best_axis_1e-16_ohm_m2": 13.2, "resistivity_times_mean_free_path_along_worst_axis_1e-16_ohm_m2": 13.4}, "structure": {"cell": {"a": 6.426, "c": 4.07}, "sites": [["Mg", "3f", 0.4251, 0, 0], ["Rh", "1a", 0, 0, 0], ["Rh", "2d", "1/3", "2/3", 0.5], ["Ga", "3g", 0.7529, 0, 0.5]], "relaxed_in": "r²SCAN", "starting_structure": "a calculated one from the Alexandria database"}, "ground_state": {"method": "r²SCAN", "program": "dft", "energy_above_hull_meV_per_atom": 78, "magnetic_order": "none"}, "notes_on_the_results": {"notes": ["The plasma frequency is 5.25 eV in the ab plane and 5.09 along c, with a root mean square of 5.19. On their own k-mesh, these sums have 0.35 states per eV and atom at the Fermi level.", "The resistivity times λ is 13.2 × 10⁻¹⁶ Ω m² in the ab plane and 13.4 along c, with a harmonic mean of 13.3."]}, "run_times": {"this_property": ["r²SCAN single point with band energies, 2 runs (9 atoms, 360 k-points): 32 s (bands at 70 k-points) and 43 s (bands at 126 k-points) on 4 vCPUs (Intel Xeon).", "r²SCAN single point with band energies, 3 runs (9 atoms, 360 k-points): from 13 s to 25 s (both of those: bands at 320 k-points) on 16 vCPUs, summing to 55 s.", "BoltzTraP2, band interpolation and Boltzmann transport, 3 runs (9 atoms): from 11 s (7 bands, 324 irreducible k-points) to 17 s (7 bands, 126 irreducible k-points) on 4 vCPUs (AMD EPYC), summing to 40 s.", "Together these used 22 vCPU-minutes."]}}